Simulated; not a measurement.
{"formula": "Mg8Pt2Cu", "space_group": "C2/m", "property": "optical response and colour of a metal", "method": {"name": "r²SCAN", "program": "dft", "known_error": "In our tests on 21 metals, its reflectance near 633 nm missed the measured one by 4 percentage points in the median, but by 19 to 28 in copper, TiN and AuAl₂, and in an earlier test by 38 in VN."}, "notes": ["The spectrum is that of independent particles, without local fields or spin–orbit coupling. The free electrons' damping isn't calculated, but taken as 0.1 eV. The transitions between bands are smeared by 0.1 eV, and their lifetimes, which would smooth peaks and dips, are left out.", "A reflectance is a flat surface's at normal incidence, and the colour is that of its mirror reflection in daylight. They and ε are means over polarisations. The film is free-standing and has that mean ε, and the sunlight is AM1.5G. The sphere is far smaller than the wavelength, and a value for a range is a mean over photon energy.", "The lowest plasmon is taken as the first energy at which ε₁ rises through zero with an ε₂ under 2, or under 5 if that zero is sharp. The strongest peak of energy loss can lie far higher. Over 8 eV ε₁ often grazes zero, so the plasmon can be many eV wide, and another zero could have counted. Its energy hasn't been tested against measurement."], "values": {"unscreened_plasma_energy_of_free_electrons_eV": 6.07, "least_unscreened_plasma_energy_over_polarisations_eV": 5.47, "polarisation_of_plasmon_and_onset": "in the direction in which the crystal conducts best", "lowest_plasmon_eV": 12.31, "interband_onset_eV": null, "reflectance_percent": {"450 nm": 71, "550 nm": 77, "633 nm": 78, "650 nm": 78}, "permittivity_at_633_nm": {"ε1": -19, "ε2": 14}, "interband_ε2": {"0.5 eV": 87, "0.75 eV": 55, "1 eV": 40, "1.25 eV": 29, "1.5 eV": 21, "2 eV": 13, "3 eV": 5.5, "5 eV": 2.6}, "plasmonic_quality_−ε1/ε2_at_633_nm": 1.4, "colour_CIELAB": {"L*": 90, "a*": -2, "b*": 5, "C*": 5}, "sunlight_absorbed_by_an_opaque_piece_percent": 22, "daylight_through_a_10_nm_film_percent": 29, "width_of_hyperbolic_range_eV": 0.0, "absorption_of_a_small_sphere_in_water_um2_per_um3": {"400 to 700 nm": 21, "700 to 1350 nm": 2.8}, "mean_interband_ε2_from_800_to_2500_nm": 42}, "structure": {"cell": {"a": 15.346, "b": 4.472, "c": 6.373, "beta": 111.44}, "sites": [["Mg", "4i", 0.1032, 0, 0.4448], ["Mg", "4i", 0.1663, 0, 0.94], ["Mg", "4i", 0.305, 0, 0.7185], ["Mg", "4i", 0.4772, 0, 0.2282], ["Pt", "4i", 0.3196, 0, 0.3154], ["Cu", "2a", 0, 0, 0]], "relaxed_in": "r²SCAN", "starting_structure": "a calculated one from the Alexandria database"}, "ground_state": {"method": "r²SCAN", "program": "dft", "energy_above_hull_meV_per_atom": 50, "magnetic_order": "none"}, "notes_on_the_results": {"notes": ["The free electrons' plasma energy is 6.07 eV (6.4 along b, 6.3 at 6° from c and 5.5 nearly perpendicular to the bc plane). The plasmon is given for light polarised in the direction in which the crystal conducts best. With the transitions between bands, the lowest plasmon lies at 12.31 eV, where that polarisation's ε₁ rises through zero and ε₂, with the free electrons' part, is 0.79.", "Up to 8 eV, the mean ε₂ of the transitions between bands has a local peak of 7.5 at 3.3 eV. For light polarised in the direction in which the crystal conducts best, the ε₂ of the transitions between bands is already over 1 at 0.3 eV, the lowest energy that is looked at, so no onset is given. A clear window, in which it stays under 1 just above the plasmon, is looked for only where the plasmon lies under 5 eV.", "At 633 nm, depending on the polarisation, the reflectance runs from 77 to 79%, a contrast of 2 points.", "The absorption of a small sphere of it in water has no strong, clear peak between 0.5 and 5 eV, but rises to 199 μm² per μm³ by 5 eV. The sphere's plasmon needs ε₁ near −3.5 and a small ε₂."]}, "run_times": {"this_property": ["r²SCAN single point with independent-particle optics (11 atoms, 320 k-points, 80-point k-mesh for the optics, 140 bands, k·p interpolation between the k-points): 38 s on 16 vCPUs (AMD EPYC)."]}}